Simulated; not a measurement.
{"material": "amorphous Sb₃₀Se₇₀", "nominal_atomic_percent": {"Sb": 30.0, "Se": 70.0}, "how_its_cells_were_made": "A learned potential (a NEP) made 4 melts of about 100 atoms. Molecular dynamics on the forces of r²SCAN+rVV10, by our DFT code at Γ and a low cutoff, cooled them from 1200 to 300 K at 14 K/ps, under 0.3 GPa. The same functional and build, without spin, then relaxed each glass's atoms and volume at 0 K. The load was chosen to bring six trial glasses near their measured densities when a learned potential cooled them. So fast a quench leaves more disorder than a real glass has, and keeps some of its melt's bonds. The composition may really crystallise or unmix.", "cell": "Number 3 of 4. One cell's values scatter about the glass's.", "atoms_in_the_cell": {"Sb": 30, "Se": 70}, "structure": {"method": "A quench on DFT's forces, last relaxed in r²SCAN+rVV10 by our DFT code.", "cubic_cell_side_angstrom": 14.57, "positions_angstrom": {"Sb": [[0.11, 13.54, 3.39], [11.42, 5.67, 10.1], [8.25, 1.61, 7.35], [4.87, 11.57, 4.15], [13.64, 7.92, 3.8], [9.5, 9.41, 3.91], [10.11, 9.35, 10.36], [7.85, 8.51, 14.46], [2.16, 8.96, 13.17], [12.34, 4.45, 6.3], [6.33, 7.84, 8.42], [11.77, 12.37, 5.92], [2.78, 0.2, 6.08], [5.52, 5.66, 14.17], [10.83, 1.71, 10.41], [8.68, 5.79, 5.73], [9.04, 13.05, 13.05], [12.86, 13.57, 12.95], [0.26, 12.49, 7.88], [4.3, 3.31, 3.54], [8.29, 1.62, 3.58], [12.35, 1.76, 1.33], [11.12, 5.7, 2.58], [5.78, 7.94, 3.32], [1.62, 2.99, 0.67], [7.64, 11.7, 6.67], [11.41, 11.91, 1.71], [4.56, 1.14, 0.05], [4.42, 4.27, 7.23], [13.38, 8.27, 7.97]], "Se": [[2.5, 12.4, 5.05], [6.59, 5.08, 8.31], [6.42, 3.11, 2.07], [8.68, 6.46, 3.11], [8.3, 2.71, 13.39], [11.23, 6.75, 5.89], [6.8, 10.54, 11.2], [7.32, 6.78, 12.56], [9.41, 12.31, 8.51], [5.12, 1.31, 8.96], [14.51, 11.76, 10.34], [5.74, 10.67, 7.98], [14.14, 14.15, 10.82], [4.67, 2.74, 10.77], [12.51, 8.35, 10.55], [6.41, 14.27, 4.07], [10.9, 9.29, 1.75], [5.92, 13.83, 9.83], [0.81, 7.68, 5.76], [7.13, 3.0, 5.43], [3.88, 7.87, 7.59], [1.76, 10.42, 7.36], [0.98, 9.09, 9.17], [6.37, 14.1, 6.46], [0.29, 0.62, 5.38], [8.93, 3.35, 11.19], [1.84, 5.25, 12.5], [4.22, 12.02, 1.64], [9.39, 7.11, 9.26], [2.2, 14.12, 8.5], [9.21, 13.17, 1.05], [0.24, 10.52, 14.01], [6.98, 10.87, 13.55], [13.64, 5.66, 8.51], [4.06, 5.87, 11.99], [7.17, 0.67, 13.08], [5.1, 8.02, 0.65], [10.87, 3.49, 3.83], [4.41, 5.56, 4.97], [7.41, 8.08, 6.01], [12.25, 5.79, 13.56], [0.89, 7.87, 1.95], [13.11, 2.99, 10.99], [2.91, 5.94, 8.49], [10.44, 3.77, 8.28], [9.97, 0.75, 5.75], [12.23, 0.01, 3.26], [10.23, 8.79, 12.98], [9.95, 12.12, 3.97], [14.25, 0.4, 0.05], [2.66, 1.87, 11.67], [3.06, 4.86, 1.81], [8.27, 14.05, 9.91], [13.63, 11.3, 4.41], [3.25, 14.43, 12.72], [3.1, 10.4, 11.22], [0.12, 5.64, 4.69], [10.91, 10.3, 7.13], [10.83, 0.63, 12.94], [5.04, 9.0, 11.25], [10.26, 5.24, 0.13], [13.28, 3.69, 13.24], [3.71, 9.26, 4.1], [5.82, 13.61, 0.95], [14.13, 3.43, 2.23], [7.24, 10.11, 2.72], [1.22, 10.17, 1.58], [2.68, 0.99, 1.95], [11.27, 10.97, 13.13], [0.61, 7.2, 11.93]]}}, "density": {"method": "The volume that r²SCAN+rVV10 gave in our DFT code, after its own quench.", "known_error": "It wasn't checked against measurements of glasses with Sb or Te.", "g_per_cm3": 4.93}, "thermal_conductivity": {"method": "Calculated by the harmonic theory of Allen and Feldman, in r²SCAN+rVV10 without spin, by our plane-wave PAW DFT code. That relaxed the cell's atoms again at its volume, to 0.003 eV/Å, and found its force constants by perturbation theory, at 300 eV and Γ. They were interpolated to 4×4×4 wavevectors, with the long-ranged forces of the Born charges. A mode's diffusivity sums its couplings to the others by the heat flux, and we gave that sum's delta function a Gaussian's standard deviation of 0.33 meV, which is four spacings of the lower half of the modes. The modes have Bose–Einstein statistics, and the structure is frozen at every temperature. Anharmonicity, the long free paths of sound waves, any electrons' heat and a film's interfaces are left out.", "known_error": "It usually reads low, and it failed its check on changes. For about 35 chalcogenide glasses and films at room temperature, it gave a median of about 0.75 of the measured value, and 0.6 to 1.15 for eight in ten. Most bulk selenides read about 0.7, as did Ge₂Sb₂Te₅, the best-measured film, while one laboratory's films and two Te-rich glasses mostly read high. It followed the changes among bulk Ge–Ga–Se glasses, but among like tellurides it did worse than assuming none. Other temperatures are unchecked, and many such glasses soften or crystallise below 600 K. Those checks were on cells that learned potentials had cooled, and none has tested cells that DFT cooled.", "at_300_k_w_per_m_k": 0.158, "along_x_y_and_z_at_300_k_w_per_m_k": [0.149, 0.149, 0.174], "by_temperature_w_per_m_k": {"100 K": 0.143, "150 K": 0.152, "200 K": 0.155, "250 K": 0.157, "300 K": 0.158, "400 K": 0.159, "500 K": 0.159, "600 K": 0.159}}, "dielectric_response": {"method": "Perturbation theory in r²SCAN+rVV10 by our DFT code, on one shifted k-point, with the ions' part from the harmonic modes at Γ. One soft mode can dominate that part in a cell.", "known_error": "These weren't checked against measurements, and defect levels in a quenched cell's gap can inflate them. In 99 chalcogenide cells the electronic constant was a median 6% above that of a method in VASP, and the static one 9%.", "electronic_dielectric_constant": 10.1, "static_dielectric_constant": 27.1, "mean_born_charges_e": {"Sb": 3.17, "Se": -1.36}}, "run_times": ["r²SCAN+rVV10 relaxation, perturbation theory with a field and Allen–Feldman sums in our DFT code (100 atoms): 913 s on 16 vCPUs (Intel Xeon)."]}